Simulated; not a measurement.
{"formula": "Ag2HgSn2Br6", "space_group": "P-1", "property": "electric field gradients and quadrupole couplings", "method": {"name": "r²SCAN+rVV10", "program": "dft", "known_error": "These runs use's own PAW data, which differ from the ground state's."}, "notes": ["The gradients are for atoms at rest. Vzz is the tensor's principal value of largest size. A coupling is the size of eQVzz/h, for the isotope's tabulated quadrupole moment Q (Stone, IAEA, INDC(NDS)-0833, 2021). A site's number counts its element's sites in the structure's order.", "Spin–orbit coupling is left out, which can move the gradients at and beside Hg and Sn. In our tests it moved some heavy elements' by next to nothing, and Bi's in Bi₂Se₃ by over half.", "We haven't compared a gradient at Hg with measurement, so the known error doesn't cover it.", "The remaining notes are on the crystal's structure and ground state.", "r²SCAN+rVV10 puts Cu's and Ag's filled d levels too high, so such a compound's gap is typically 1 to 2 eV too narrow, and can close."], "caution": "The crystal's structure or ground state is in some doubt; see the notes after the results.", "structure": {"cell": {"a": 7.235, "b": 6.877, "c": 7.008, "alpha": 94.1, "beta": 70.97, "gamma": 77.99}, "sites": [["Ag", "2i", 0.0813, 0.7657, 0.6056], ["Hg", "1a", 0, 0, 0], ["Sn", "2i", 0.3311, 0.2971, 0.944], ["Br", "2i", 0.0229, 0.4242, 0.7364], ["Br", "2i", 0.3004, 0.9676, 0.3591], ["Br", "2i", 0.4646, 0.6104, 0.7753]], "relaxed_in": "r²SCAN+rVV10", "starting_structure": "a calculated one from the Alexandria database"}, "values": {"sites": {"Ag": {"Vzz_1e21_V_per_m2": -8.58, "asymmetry": 0.3}, "Hg": {"Vzz_1e21_V_per_m2": -6.07, "asymmetry": 0.23, "Vzz_axis": "towards a neighbouring Ag", "isotope": "201Hg", "quadrupole_coupling_size_MHz": 56.8, "highest_NQR_line_MHz": 28.6}, "Sn": {"Vzz_1e21_V_per_m2": -9.79, "asymmetry": 0.55}, "Br1": {"Vzz_1e21_V_per_m2": 8.28, "asymmetry": 0.51, "isotope": "79Br", "quadrupole_coupling_size_MHz": 61.8, "highest_NQR_line_MHz": 32.2}, "Br2": {"Vzz_1e21_V_per_m2": -17.7, "asymmetry": 0.64, "isotope": "79Br", "quadrupole_coupling_size_MHz": 132, "highest_NQR_line_MHz": 70.5}, "Br3": {"Vzz_1e21_V_per_m2": -20.0, "asymmetry": 0.72, "isotope": "79Br", "quadrupole_coupling_size_MHz": 149, "highest_NQR_line_MHz": 80.7}}}, "ground_state": {"method": "r²SCAN+rVV10", "program": "dft", "energy_above_hull_meV_per_atom": 56, "magnetic_order": "none"}, "notes_on_the_results": {"notes": ["The remaining notes are on the crystal's structure and ground state.", "The crystal's relaxation moved far from the starting structure."]}, "run_times": {"this_property": ["r²SCAN+rVV10 single point with electric field gradients (11 atoms, 140 k-points): 57 s on 4 vCPUs (Intel Xeon)."]}}